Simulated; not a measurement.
{"formula": "LaAg2F6", "space_group": "C2/m", "property": "electric field gradients and quadrupole couplings", "method": {"name": "r²SCAN", "program": "dft", "known_error": "In our tests on 74 crystals, none a known magnet or with a U, 83 quadrupole couplings lay typically 10% from the measured ones, but small ones can be far off, and in four salts with nearly degenerate d orbitals Fe's Mössbauer splittings were mostly 1.6 to 3 times too large."}, "notes": ["The gradients are for atoms at rest. Vzz is the tensor's principal value of largest size. A coupling is the size of eQVzz/h, for the isotope's tabulated quadrupole moment Q (Stone, IAEA, INDC(NDS)-0833, 2021). A site's number counts its element's sites in the structure's order.", "The gradients are those of the magnetic state, whose order, uneven filling of the orbitals or slight distortion can give a site a gradient or an asymmetry that the structure's symmetry forbids. Where it makes a site's atoms differ, the largest is given. An NQR line leaves out the hyperfine field of that order, which would split it.", "The remaining notes are on the crystal's structure and ground state.", "Without a U, r²SCAN can turn an insulating oxide or halide with moments into a metal.", "r²SCAN can give a metal moments that are too large, or that the real one lacks, and can choose the wrong order."], "caution": "Some of these results are doubtful; see the notes after them.", "values": {"sites": {"Ag": {"Vzz_1e21_V_per_m2": -6.69, "asymmetry": 0.47}, "La": {"Vzz_1e21_V_per_m2": -8.94, "asymmetry": 0.59, "Vzz_axis": "at 13° to its shortest bond (to F)", "isotope": "139La", "quadrupole_coupling_size_MHz": 44.5, "highest_NQR_line_MHz": 9.19}, "F1": {"Vzz_1e21_V_per_m2": 5.56, "asymmetry": 0.82}, "F2": {"Vzz_1e21_V_per_m2": 7.42, "asymmetry": 0.41}, "F3": {"Vzz_1e21_V_per_m2": 5.13, "asymmetry": 0.73}}}, "structure": {"cell": {"a": 11.763, "b": 4.274, "c": 7.569, "beta": 124.77}, "sites": [["Ag", "4i", 0.1852, 0, 0.6304], ["La", "2a", 0, 0, 0], ["F", "4i", 0.005, 0, 0.6961], ["F", "4i", 0.2439, 0, 0.3269], ["F", "4i", 0.3772, 0, 0.955]], "relaxed_in": "r²SCAN", "starting_structure": "a calculated one from the Alexandria database"}, "ground_state": {"method": "r²SCAN", "program": "dft", "energy_above_hull_meV_per_atom": 107, "magnetic_order": "ferromagnetic", "kind_of_order_is_decided_in_this_method": false}, "notes_on_the_results": {"notes": ["At Ag, F1, F2 and F3, a coarser mesh of k-points may change the gradient by up to a quarter, or by 0.04 × 10²¹ V/m² where it is small.", "Where the asymmetry is near 1, Vzz's sign and axis say little.", "The remaining notes are on the crystal's structure and ground state.", "Started from a learned potential's guess instead, DFT relaxes the crystal into another form, with space group C2/m and 17.34 Å³ per atom, which is 11 meV per atom lower, and which the energy above the hull doesn't count.", "The magnetic order is undecided, since the lowest states are too close to rank with confidence."]}, "run_times": {"this_property": ["r²SCAN single point with electric field gradients, 2 runs (9 atoms, spin-polarised): 45 s (1,200 k-points) and 96 s (2,673 k-points) on 16 vCPUs (AMD EPYC)."]}}